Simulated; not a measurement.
{"formula": "Ca2NiPt3Ge4", "space_group": "P-4m2", "property": "electric field gradients and quadrupole couplings", "method": {"name": "r²SCAN", "program": "our DFT code", "known_error": "These runs use's own PAW data, which differ from the ground state's."}, "notes": ["The gradients are for atoms at rest. Vzz is the tensor's principal value of largest size. A coupling is the size of eQVzz/h, for the isotope's tabulated quadrupole moment Q (Stone, IAEA, INDC(NDS)-0833, 2021). A site's number counts its element's sites in the structure's order.", "Spin–orbit coupling is left out, which can move the gradients at and beside Pt. In our tests it moved some heavy elements' by next to nothing, and Bi's in Bi₂Se₃ by over half."], "caution": "Some of these results are doubtful; see the notes after them.", "structure": {"cell": {"a": 4.231, "c": 10.193}, "sites": [["Ca", "2g", 0, 0.5, 0.2468], ["Ni", "1a", 0, 0, 0], ["Pt", "1b", 0.5, 0.5, 0], ["Pt", "2g", 0, 0.5, 0.6324], ["Ge", "1c", 0.5, 0.5, 0.5], ["Ge", "1d", 0, 0, 0.5], ["Ge", "2g", 0, 0.5, 0.876]], "relaxed_in": "r²SCAN", "starting_structure": "a calculated one from the Alexandria database"}, "values": {"sites": {"Ca": {"Vzz_1e21_V_per_m2": 1.02, "asymmetry": 0.2, "isotope": "43Ca", "quadrupole_coupling_size_MHz": 1.0, "highest_NQR_line_MHz": 0.214}, "Ni": {"Vzz_1e21_V_per_m2": 0.83, "asymmetry": 0.0, "isotope": "61Ni", "quadrupole_coupling_size_MHz": 3.27, "highest_NQR_line_MHz": 1.63}, "Pt1": {"Vzz_1e21_V_per_m2": 7.16, "asymmetry": 0.0, "Vzz_axis": "along c"}, "Pt2": {"Vzz_1e21_V_per_m2": -5.91, "asymmetry": 0.1, "Vzz_axis": "along c (towards a neighbouring Ge)"}, "Ge1": {"Vzz_1e21_V_per_m2": -7.42, "asymmetry": 0.0, "isotope": "73Ge", "quadrupole_coupling_size_MHz": 35.2, "highest_NQR_line_MHz": 5.86}, "Ge2": {"Vzz_1e21_V_per_m2": -7.68, "asymmetry": 0.0, "isotope": "73Ge", "quadrupole_coupling_size_MHz": 36.4, "highest_NQR_line_MHz": 6.07}, "Ge3": {"Vzz_1e21_V_per_m2": 1.24, "asymmetry": 0.86, "isotope": "73Ge", "quadrupole_coupling_size_MHz": 5.88, "highest_NQR_line_MHz": 0.919}}}, "ground_state": {"method": "r²SCAN", "program": "our DFT code", "energy_above_hull_meV_per_atom": 19, "magnetic_order": "none"}, "notes_on_the_results": {"notes": ["By Löwdin's projections in our DFT code, Pt1's d orbitals hold 9.00 electrons, and dxy + dx²−y² − (dxz + dyz)/2 − dz² is −0.08, with z along the axis of Vzz; Pt2's d orbitals hold 8.99 electrons, and dxy + dx²−y² − (dxz + dyz)/2 − dz² is −0.05, with z along the axis of Vzz. These counts move charge from anions to cations, so they compare only between sites with like neighbours, and to about 0.03 electron. A positive imbalance makes Vzz more positive, but uneven p orbitals, which aren't counted, often outweigh it.", "The gradient at Pt1 and Pt2 is what is left of large parts that cancel.", "The gradient at Ni is less sure than the known error says. In our repeats of gradients over 0.3 × 10²¹ V/m² that passed our other checks, our DFT code's and VASP's sizes differed by over a quarter at 17 of 48 sites of Ni, against 4% of the sites of most other elements.", "At Ca, Ni, Ge1, Ge2 and Ge3, a coarser mesh of k-points may change the gradient by up to a quarter, or by 0.04 × 10²¹ V/m² where it is small.", "We haven't compared a gradient at Pt1 and Pt2 with measurement, so the known error doesn't cover it.", "Where the asymmetry is near 1, Vzz's sign and axis say little."]}, "run_times": {"this_property": ["Our DFT code, r²SCAN single point with electric field gradients (10 atoms, 2,250 k-points): 3.1 min on 4 vCPUs (Intel Xeon).", "Our DFT code, r²SCAN single point with electric field gradients on a coarser k-mesh as a check (10 atoms, 1,024 k-points): 93 s on 4 vCPUs (Intel Xeon).", "Our DFT code, r²SCAN single point (10 atoms, 486 k-points): 51 s on 4 vCPUs (AMD EPYC).", "Together these used 22 vCPU-minutes."]}}